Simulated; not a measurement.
{"formula": "RuAgAs", "space_group": "P4/nmm", "property": "Bader charges", "method": {"name": "r²SCAN, with Bader's analysis of the density", "program": "our DFT code", "known_error": "In our tests on over 100 crystals, our DFT code's and VASP's mean charges of an element differed by 0.01 e in the median, and by about 0.3 e at most, in perchlorates, where our DFT code's match a calculation with all the electrons."}, "notes": ["A Bader charge is not an oxidation state: in a salt it's usually smaller, and in an alloy it also counts how the atoms share the space.", "Our own script averages the atoms' charges, and gives any maximum of the density on a bond between two like atoms of a non-metal or metalloid to those atoms.", "Electrons between the atoms, as in an electride, count as an atom's unless the density has a maximum there."], "structure": {"origin_choice": 2, "cell": {"a": 4.095, "c": 6.064}, "sites": [["Ru", "2a", 0.75, 0.25, 0], ["Ag", "2c", 0.25, 0.25, 0.3543], ["As", "2c", 0.25, 0.25, 0.7799]], "relaxed_in": "r²SCAN", "starting_structure": "a calculated one from the Alexandria database"}, "values": {"mean_charges_e": {"Ru": -0.08, "Ag": 0.21, "As": -0.14}, "mean_basin_volumes_Å3": {"Ru": 15.4, "Ag": 18.5, "As": 16.9}}, "ground_state": {"method": "r²SCAN", "program": "our DFT code", "energy_above_hull_meV_per_atom": 83, "magnetic_order": "none"}, "run_times": {"this_property": ["Our DFT code, r²SCAN single point with Bader charges (6 atoms, 864 k-points): 22 s on 4 vCPUs (Intel Xeon)."]}}